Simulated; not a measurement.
{"material": "amorphous Si₃₆Al₃₅Y₂₉ oxide", "nominal_atomic_percent": {"Al": 13.06, "O": 62.69, "Si": 13.43, "Y": 10.82}, "how_its_cells_were_made": "The learned potential PET-MAD-S 1.6 cooled 6 melts of about 100 atoms (starting temperature 3600 to 4000 K) at 79 to 89 K/ps, with its pressure corrected to DFT's, to 45% of their starting temperature, and then to 300 K in a few ps. VASP, in r²SCAN+rVV10 without spin, then relaxed each glass's atoms and volume at 0 K. Springs kept the hot anions from pairing. So fast a quench leaves more disorder than a real glass has, and the composition may really crystallise or unmix.", "cell": "Number 5 of 6. One cell's values scatter about the glass's.", "atoms_in_the_cell": {"Al": 13, "O": 62, "Si": 13, "Y": 11}, "structure": {"method": "A learned potential's quench, last relaxed in r²SCAN+rVV10 by our DFT code.", "cubic_cell_side_angstrom": 10.639, "positions_angstrom": {"Al": [[6.98, 5.31, 4.94], [3.49, 0.91, 9.07], [10.47, 3.94, 0.28], [1.73, 6.64, 9.14], [7.92, 9.06, 4.65], [7.92, 7.02, 6.96], [2.74, 4.0, 10.1], [3.22, 9.08, 10.6], [5.79, 1.81, 2.88], [5.47, 10.51, 0.26], [5.62, 5.14, 7.78], [6.14, 2.53, 9.45], [9.98, 4.05, 7.74]], "O": [[5.66, 5.84, 9.38], [3.95, 5.28, 7.21], [2.69, 7.38, 10.37], [5.28, 5.84, 4.21], [3.47, 2.77, 9.14], [1.61, 0.8, 9.38], [7.26, 9.9, 10.45], [3.52, 10.29, 5.05], [0.22, 7.47, 5.68], [0.14, 7.39, 9.14], [5.4, 10.31, 6.79], [1.37, 9.88, 6.24], [10.17, 0.05, 1.63], [4.93, 8.8, 0.63], [0.13, 5.66, 3.84], [7.73, 1.83, 9.59], [0.2, 5.83, 0.5], [6.56, 3.67, 5.35], [0.32, 2.6, 7.97], [1.38, 10.22, 3.23], [9.12, 10.24, 4.37], [9.42, 2.89, 4.08], [6.09, 0.56, 1.71], [0.34, 7.98, 2.49], [8.48, 6.88, 8.59], [3.74, 5.05, 0.43], [1.54, 3.48, 0.59], [5.92, 3.65, 0.13], [7.38, 2.48, 2.49], [9.83, 0.11, 8.45], [2.84, 6.34, 5.23], [9.72, 4.74, 9.38], [1.63, 9.49, 0.75], [3.45, 3.73, 4.93], [2.11, 7.31, 7.57], [5.98, 6.24, 1.23], [4.26, 2.61, 2.55], [3.61, 0.31, 0.23], [2.98, 4.86, 2.98], [6.49, 6.09, 6.6], [6.05, 9.32, 4.48], [8.68, 7.0, 0.38], [10.25, 2.05, 10.44], [8.44, 3.8, 7.13], [7.81, 4.97, 3.39], [5.38, 0.91, 9.31], [1.69, 2.37, 3.02], [7.43, 1.4, 6.65], [4.34, 7.94, 6.61], [8.27, 8.68, 6.45], [1.89, 4.92, 8.89], [5.54, 1.25, 4.5], [6.03, 3.41, 7.87], [6.2, 8.57, 8.34], [0.33, 4.89, 6.51], [3.69, 9.52, 8.77], [1.62, 1.74, 5.57], [3.24, 1.13, 7.28], [3.28, 7.64, 2.95], [9.33, 3.97, 1.62], [8.72, 6.05, 5.62], [7.72, 7.76, 3.44]], "Si": [[0.58, 9.5, 1.98], [8.5, 3.55, 2.97], [4.83, 9.06, 7.69], [3.32, 6.7, 6.76], [0.12, 1.35, 9.02], [3.0, 3.18, 3.34], [3.77, 5.29, 4.37], [5.35, 5.14, 0.22], [5.18, 10.52, 5.17], [10.37, 5.93, 5.37], [7.18, 2.96, 6.64], [2.44, 0.45, 6.06], [9.64, 6.4, 9.83]], "Y": [[2.4, 3.32, 7.11], [7.47, 0.02, 8.23], [6.79, 7.71, 10.23], [2.06, 6.37, 1.61], [8.25, 1.0, 0.86], [10.56, 1.14, 4.23], [5.47, 7.78, 2.79], [1.71, 1.25, 1.04], [9.22, 6.45, 2.43], [1.83, 8.43, 4.42], [10.51, 8.8, 7.39]]}}, "density": {"method": "The volume that VASP's r²SCAN+rVV10 gave after the learned potential's quench.", "known_error": "It was 4% from the measured density (root mean square) in 45 oxide glasses and dense films.", "g_per_cm3": 3.7}, "thermal_conductivity": {"method": "Calculated by the harmonic theory of Allen and Feldman, in r²SCAN+rVV10 without spin, by our plane-wave PAW DFT code. That relaxed the cell's atoms again at its volume, to 0.003 eV/Å, and found its force constants by perturbation theory, at 500 eV and Γ. They were interpolated to 4×4×4 wavevectors, with the long-ranged forces of the Born charges. A mode's diffusivity sums its couplings to the others by the heat flux, and we gave that sum's delta function a Gaussian's standard deviation of 1.4 meV, which is four spacings of the lower half of the modes. The modes have Bose–Einstein statistics, and the structure is frozen at every temperature. Anharmonicity, the long free paths of sound waves, any electrons' heat and a film's interfaces are left out.", "known_error": "It usually reads low, and it failed its check on films. For about 55 bulk oxide glasses at room temperature, it gave a median 0.8 of the measured value, and 0.65 to 1.1 for eight in ten. About a quarter of those were measured as diffusivities, which we multiplied by our own heat capacities. For 19 oxide and nitride films the median was 0.8 too, but that range was 0.5 to 1.6, and it predicted the changes between one laboratory's films no better than assuming none. In–Zn and In–Ga–Zn oxides read 0.45 to 0.75, and no oxide of Hf or Zr could be checked. Other temperatures are nearly unchecked, and the cold values can be much lower still, as Si₃N₄'s was at 100 K.", "at_300_k_w_per_m_k": 0.907, "along_x_y_and_z_at_300_k_w_per_m_k": [0.915, 0.905, 0.903], "by_temperature_w_per_m_k": {"100 K": 0.434, "150 K": 0.619, "200 K": 0.749, "250 K": 0.841, "300 K": 0.907, "400 K": 0.994, "500 K": 1.04, "600 K": 1.08}}, "dielectric_response": {"method": "Perturbation theory in r²SCAN+rVV10 by our DFT code, on a shifted 2×2×2 mesh, with the ions' part from the harmonic modes at Γ. One soft mode can dominate that part in a cell.", "known_error": "These weren't themselves checked against measurements. In 356 oxide cells both constants were a median 2% above those of a method in VASP, whose static constant erred by about 25% against measured oxides. That one was 1.6 to 1.8 times too high for five of nine films with much La or Zr, and only 0.4 to 0.6 of the four highest measured constants, those of Nb₂O₅, SrTa₂O₆, LaLuO₃ and a bismuth borate.", "electronic_dielectric_constant": 3.02, "static_dielectric_constant": 10.3, "mean_born_charges_e": {"Al": 2.8, "O": -1.91, "Si": 3.22, "Y": 3.67}}, "run_times": ["r²SCAN+rVV10 relaxation, perturbation theory with a field and Allen–Feldman sums in our DFT code (99 atoms): 476 s on 16 vCPUs (AMD EPYC)."]}